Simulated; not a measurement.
{"formula": "YCo3Ge2", "space_group": "P6/mmm", "property": "plasma frequency and Fermi velocity", "method": {"name": "r²SCAN", "program": "The DFT code and BoltzTraP2 26.3.1", "known_error": "In our tests on 28 metals, its plasma frequencies missed the measured ones by 13% in the median and were mostly too high, most of all in the magnets Fe and FeSn, at 1.7 and 2.6 times the measured."}, "notes": ["BoltzTraP2 interpolated the bands from 3120 irreducible k-points. The sums over the Fermi surface are at 300 K, without spin–orbit coupling. The plasma frequency is Drude's, unscreened. All electrons are taken to have one mean free path λ, which isn't calculated. Correlations that make electrons heavier are left out.", "The remaining notes are on the crystal's structure and ground state.", "r²SCAN puts the magnetic metals Cr, Fe and Co too low in energy beside many of their compounds, so one that has been made can seem unstable, most of all where that element is among its competing phases."], "structure": {"cell": {"a": 5.253, "c": 3.59}, "sites": [["Y", "1a", 0, 0, 0], ["Co", "3g", 0.5, 0, 0.5], ["Ge", "2c", "1/3", "2/3", 0]], "relaxed_in": "r²SCAN", "starting_structure": "a calculated one from the Alexandria database"}, "values": {"plasma_frequency_eV": 4.24, "rms_fermi_velocity_1e5_m_per_s": 5.14, "resistivity_times_mean_free_path_1e-16_ohm_m2": 15.0, "lowest_plasma_frequency_eV": 2.44, "highest_plasma_frequency_eV": 6.48, "resistivity_times_mean_free_path_along_best_axis_1e-16_ohm_m2": 6.95, "resistivity_times_mean_free_path_along_worst_axis_1e-16_ohm_m2": 35.5}, "ground_state": {"method": "r²SCAN", "program": "dft", "energy_above_hull_meV_per_atom": 115, "magnetic_order": "none"}, "notes_on_the_results": {"notes": ["The plasma frequency is 2.44 eV in the ab plane and 6.48 along c, with a root mean square of 4.24. On their own k-mesh, these sums have 0.37 states per eV and atom at the Fermi level.", "The resistivity times λ is 35.5 × 10⁻¹⁶ Ω m² in the ab plane and 6.95 along c, with a harmonic mean of 15.0."]}, "run_times": {"this_property": ["r²SCAN single point with band energies, 6 runs (6 atoms, 704 k-points): from 21 s (bands at 84 k-points) to 30 s (bands at 320 k-points) on 4 vCPUs (Intel Xeon), summing to 2.6 min.", "r²SCAN single point with band energies, 4 runs (6 atoms, 704 k-points): from 6 s (bands at 504 k-points) to 11 s (bands at 1,560 k-points) on 16 vCPUs (AMD EPYC), summing to 33 s.", "BoltzTraP2, band interpolation and Boltzmann transport, 5 runs (6 atoms, 4 bands): from 5 s (84 irreducible k-points) to 90 s (3,120 irreducible k-points) on 4 vCPUs (Intel Xeon), summing to 2.0 min.", "Together these used 27 vCPU-minutes."]}}